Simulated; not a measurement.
{"material": "amorphous Si₇₄Al₁₉Sr₇ oxynitride with 43% N", "family": "silicate glasses and oxynitrides", "design": {"base": "Si", "second": "Sr", "second_percent": 7, "third": "Al", "third_percent": 19, "fourth": null, "fourth_percent": 0, "nitrogen": 43}, "nominal_atomic_percent": {"Al": 7.57, "N": 25.87, "O": 34.29, "Si": 29.48, "Sr": 2.79}, "method": "One cell of this glass, which learned potentials quenched from the melt and DFT then relaxed. One cell's values scatter about the glass's. Springs kept the hot anions from pairing. So fast a quench leaves more disorder than a real glass has, and the composition may really crystallise or unmix. VASP then calculated the cells in r²SCAN+rVV10 at one k-point, without spin. A cell counts as relaxed if no force is over 0.15 eV/Å. A learned potential proposes how the ions follow a strain or a field, and directions in which it slides are pinned. That can leave one cell's modulus a fifth too high. The moduli are Voigt's averages, an upper bound. Neighbours are counted within 1.32 times the cation's usual distance to its three nearest anions, and their means are over the cations. The mean bond length averages each kind of bond's median. The formation energy is from the elements' crystals and molecules, whose runs had their own cutoff and k-meshes, with no correction. The electrons' responses are plain r²SCAN's. The spectrum is of independent electrons on a finer mesh, with the empty bands raised by HSE06's shift. Tauc's line is fitted where α is 30,000 to 200,000 per cm, and no gap is given where it ends well below the cells' lowest transitions. The index is at 633 nm, from ε∞ in a finite field, with that spectrum's dispersion.", "check_against_measurements": {"summary": "Against measurements on dense films and bulk glasses of oxides and oxynitrides, this method's mean error, and its root-mean-square error in a change, were: density 1% low and 5% (45 cases); Young's modulus 18% low and 21% (29 cases); index 1% high and 3% (34 cases); dielectric constant κ 3% low and 37% (76 cases); Tauc gap 13% low and 23% (31 cases, and 1 with no value). Over amorphous materials of all sorts, they were 1% high and 2% for 50 bond lengths, and 1% high and 13% for 53 coordination numbers. No formation energy or thermal conductivity was compared.", "properties": {"density": {"bar": "met", "least_change_taken_as_resolved": "12%"}, "Young's modulus": {"bar": "missed, with an error in a change of 21% (23% among films), against a bar of 11% and 64% for predicting no change", "least_change_taken_as_resolved": "26%"}, "refractive index": {"bar": "missed, with an error in a change of 4.1% among films, against a bar of 3.5% and 19% for predicting no change", "least_change_taken_as_resolved": "7%"}, "dielectric constant κ": {"bar": "missed, with an error in a change of 37% (45% among films), against a bar of 15% and 90% for predicting no change", "least_change_taken_as_resolved": "45%"}, "Tauc gap": {"bar": "missed, with an error in a change of 23%, against a bar of 9% and 39% for predicting no change", "least_change_taken_as_resolved": "26%"}, "mean bond length": {"bar": "missed, with an error in a change of 2.7% among films, against a bar of 2% and 22% for predicting no change", "least_change_taken_as_resolved": "4%"}, "mean coordination number": {"bar": "missed, with an error in a change of 13% (15% among films), against a bar of 10% and 69% for predicting no change", "least_change_taken_as_resolved": "17%"}}}, "atoms_in_the_cell": {"Al": 7, "N": 25, "O": 34, "Si": 29, "Sr": 3}, "density_g_per_cm3": 2.754, "youngs_modulus_gpa": 125.517, "mean_coordination": 4.103, "mean_bond_length_angstrom": 1.803, "formation_energy_ev_per_atom": -2.15, "bulk_modulus_gpa": 84.807, "shear_modulus_gpa": 50.073, "failures": [], "structure_from_the_learned_potential": {"cubic_cell_side_angstrom": 10.934, "positions_angstrom": {"Al": [[6.251, 3.806, 1.884], [1.372, 5.958, 10.877], [8.88, 6.157, 4.317], [10.825, 1.835, 7.747], [4.845, 6.995, 10.203], [4.748, 7.479, 6.788], [7.426, 8.465, 2.7]], "N": [[4.464, 2.174, 7.217], [0.441, 1.727, 0.589], [10.563, 5.42, 0.119], [7.111, 2.525, 2.797], [2.258, 1.661, 5.817], [1.565, 9.695, 5.644], [7.471, 9.381, 9.541], [9.574, 10.773, 10.697], [2.781, 4.466, 7.25], [5.187, 0.039, 5.419], [9.962, 5.73, 5.744], [0.395, 0.104, 7.386], [7.535, 9.596, 6.361], [10.085, 8.254, 6.659], [9.603, 1.123, 2.734], [5.526, 4.907, 3.12], [7.067, 2.652, 8.461], [8.123, 8.621, 0.966], [1.454, 2.697, 8.247], [9.824, 10.054, 4.935], [9.63, 3.1, 7.036], [4.963, 5.771, 6.111], [7.894, 1.096, 4.992], [6.37, 3.462, 5.562], [0.159, 5.65, 8.333]], "O": [[3.566, 6.592, 3.214], [2.187, 4.758, 9.936], [1.684, 7.597, 10.513], [4.434, 6.092, 0.789], [8.532, 7.941, 4.164], [9.514, 6.033, 2.689], [8.885, 3.639, 4.518], [1.311, 1.924, 3.182], [3.684, 8.19, 5.591], [3.282, 10.816, 7.526], [9.076, 7.137, 9.605], [4.17, 8.547, 10.635], [8.697, 4.584, 9.215], [7.26, 5.909, 4.793], [5.378, 4.293, 8.325], [10.674, 3.758, 2.345], [5.862, 7.62, 2.585], [4.129, 6.578, 8.469], [1.494, 7.055, 6.581], [5.9, 0.039, 8.036], [2.425, 8.45, 1.867], [1.256, 5.987, 1.89], [8.718, 2.336, 0.571], [4.786, 2.209, 10.16], [6.866, 9.874, 3.669], [6.448, 3.952, 0.167], [10.645, 1.475, 5.145], [5.746, 8.378, 7.78], [9.743, 2.086, 9.205], [2.095, 10.206, 0.102], [6.555, 6.838, 10.242], [1.399, 7.594, 4.073], [0.631, 3.754, 5.138], [7.278, 0.259, 1.137]], "Si": [[6.77, 9.589, 7.986], [9.909, 1.446, 10.741], [0.045, 2.177, 2.128], [2.812, 2.741, 7.089], [7.515, 2.687, 4.488], [6.805, 10.662, 5.141], [9.82, 5.699, 9.573], [1.521, 4.46, 8.48], [2.661, 8.736, 0.166], [4.235, 5.235, 7.546], [10.882, 9.787, 6.286], [8.691, 3.184, 8.425], [9.453, 0.678, 4.408], [1.076, 2.243, 4.754], [5.932, 5.051, 4.885], [4.921, 6.295, 2.325], [4.745, 0.473, 6.971], [8.103, 1.507, 1.841], [5.934, 3.062, 7.195], [2.073, 8.095, 5.497], [10.84, 6.66, 6.857], [5.955, 3.161, 9.786], [2.136, 7.094, 2.74], [8.818, 8.809, 5.566], [1.953, 0.112, 6.616], [7.782, 7.846, 10.329], [10.536, 5.246, 1.773], [8.074, 10.152, 0.072], [10.006, 4.034, 5.684]], "Sr": [[4.406, 9.53, 3.515], [2.606, 1.42, 10.25], [0.069, 9.903, 1.44]]}}, "structure_relaxed_by_dft": {"cubic_cell_side_angstrom": 10.921, "positions_angstrom": {"Al": [[6.261, 3.819, 1.883], [1.38, 5.951, 10.863], [8.866, 6.137, 4.302], [10.813, 1.825, 7.737], [4.836, 6.99, 10.19], [4.739, 7.478, 6.783], [7.416, 8.45, 2.699]], "N": [[4.455, 2.172, 7.207], [0.44, 1.73, 0.578], [10.558, 5.397, 0.109], [7.093, 2.518, 2.795], [2.256, 1.65, 5.819], [1.564, 9.677, 5.641], [7.461, 9.369, 9.527], [9.54, 10.777, 10.691], [2.78, 4.459, 7.248], [5.177, 0.041, 5.41], [9.961, 5.717, 5.724], [0.4, 0.098, 7.388], [7.518, 9.571, 6.352], [10.076, 8.235, 6.646], [9.588, 1.117, 2.729], [5.516, 4.901, 3.125], [7.059, 2.659, 8.453], [8.108, 8.611, 0.961], [1.448, 2.692, 8.235], [9.806, 10.042, 4.944], [9.627, 3.092, 7.02], [4.963, 5.77, 6.122], [7.885, 1.095, 4.996], [6.36, 3.459, 5.556], [0.162, 5.64, 8.319]], "O": [[3.554, 6.577, 3.216], [2.194, 4.746, 9.928], [1.68, 7.593, 10.498], [4.419, 6.085, 0.789], [8.527, 7.924, 4.15], [9.476, 6.0, 2.666], [8.873, 3.636, 4.505], [1.326, 1.883, 3.177], [3.691, 8.181, 5.566], [3.281, 10.798, 7.533], [9.073, 7.134, 9.592], [4.174, 8.547, 10.621], [8.684, 4.588, 9.188], [7.25, 5.912, 4.801], [5.357, 4.28, 8.334], [10.697, 3.745, 2.348], [5.848, 7.615, 2.588], [4.115, 6.575, 8.475], [1.501, 7.043, 6.576], [5.907, 0.051, 8.016], [2.429, 8.444, 1.863], [1.246, 5.989, 1.882], [8.703, 2.348, 0.573], [4.787, 2.226, 10.174], [6.865, 9.858, 3.668], [6.45, 3.98, 0.169], [10.633, 1.475, 5.134], [5.736, 8.366, 7.785], [9.732, 2.092, 9.192], [2.083, 10.203, 0.101], [6.545, 6.823, 10.216], [1.385, 7.586, 4.066], [0.643, 3.744, 5.121], [7.245, 0.27, 1.121]], "Si": [[6.764, 9.576, 7.974], [9.891, 1.458, 10.724], [0.057, 2.159, 2.124], [2.806, 2.738, 7.085], [7.5, 2.681, 4.483], [6.796, 10.65, 5.139], [9.813, 5.693, 9.556], [1.52, 4.452, 8.471], [2.661, 8.735, 0.162], [4.227, 5.235, 7.549], [10.866, 9.77, 6.291], [8.683, 3.185, 8.403], [9.439, 0.672, 4.406], [1.085, 2.229, 4.748], [5.921, 5.054, 4.887], [4.911, 6.289, 2.327], [4.737, 0.474, 6.964], [8.085, 1.505, 1.837], [5.927, 3.053, 7.188], [2.077, 8.081, 5.486], [10.83, 6.646, 6.843], [5.952, 3.181, 9.779], [2.129, 7.088, 2.737], [8.804, 8.789, 5.556], [1.955, 0.102, 6.617], [7.771, 7.833, 10.315], [10.526, 5.225, 1.762], [8.047, 10.141, 0.069], [10.002, 4.023, 5.666]], "Sr": [[4.399, 9.549, 3.506], [2.607, 1.427, 10.231], [0.052, 9.865, 1.408]]}}, "run_times": ["melt and quench on the learned potential PET-MAD-S 1.6 (with VASP's single points, to correct its pressure), 6 runs (98 to 103 atoms): 5,662 to 9,898 s each on 4 vCPUs (AMD EPYC).", "r²SCAN+rVV10 relaxation in VASP, 6 runs (98 to 103 atoms): 171 to 489 s each on 16 vCPUs (AMD EPYC, Intel Xeon).", "r²SCAN response to a field in VASP, 4 runs (98 to 101 atoms): 450 to 945 s each on 16 vCPUs (AMD EPYC, Intel Xeon).", "r²SCAN+rVV10 force constants in VASP, 4 runs (98 to 101 atoms): 348 to 628 s each on 16 vCPUs (AMD EPYC, Intel Xeon).", "r²SCAN+rVV10 elastic constants in VASP, 6 runs (98 to 103 atoms): 497 to 1,054 s each on 16 vCPUs (AMD EPYC, Intel Xeon).", "HSE06 levels in VASP, 4 runs (98 to 101 atoms): 84 to 302 s each on 16 vCPUs (AMD EPYC, Intel Xeon).", "r²SCAN optical spectrum in VASP, 4 runs (98 to 101 atoms): 281 to 440 s each on 16 vCPUs (AMD EPYC, Intel Xeon)."]}